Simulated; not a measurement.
{"conductor": "Ta (bcc)", "boundary": "Σ5 (430)/(100)[001] asymmetric tilt boundary", "disorientation_deg": 36.9, "series": ["The resistance of grain boundaries in Ta (bcc): the misorientation of the (310) twin, on other planes through [001]", "The resistance of the Σ5 (430)/(100)[001] asymmetric tilt boundary in cubic conductors"], "method": "Landauer transmission at zero bias between two semi-infinite perfect crystals, from plane-wave PAW DFT in our DFT code, in r²SCAN, PBEsol, LAK (the meta-GGA of Lebeda, Aschebrock and Kümmel) and PBEsol+SOC (with spin–orbit coupling), all on one structure. The junction's potential comes from a slab of 150 atoms, with about 15 Å or more of each crystal, k-points that span 38 Å or more, a Gaussian smearing of 0.1 eV and no search for lower electronic states. Each crystal's potential comes from a bulk run of its own. The plane waves fade out smoothly around 330 eV in r²SCAN, 300 eV in PBEsol, 570 eV in LAK and 300 eV in PBEsol+SOC. The conductance per area, G, is averaged over the electrons' energies at 300 K, with the atoms at rest, and is summed over 210 inequivalent k-points in r²SCAN, which the program refined. With G₁ and G₂ the perfect crystals' ballistic conductances, the specific resistance is 1/G − (1/G₁ + 1/G₂)/2, a formula that takes the arriving electrons' directions to be randomised. 1 fΩ m² is 10⁻¹⁵ Ω m². In r²SCAN, PBEsol, LAK and PBEsol+SOC we left out the program's second self-consistent run, at 300 K and on refined k-points.", "structure_found_by": "The clean boundary is flat, ordered and at 0 K. 1,066 trials on interatomic potentials, ranked by the learned potential PET-MAD, proposed its forms. r²SCAN relaxed the best in a periodic bicrystal, whose boundaries are about 14 Å apart, and this is the lowest that ended soundly, or the simplest that ties with it. It was then set between two perfect crystals at r²SCAN's lattice, which were held at the offset of that bicrystal's grains, and r²SCAN relaxed the 20 Å between them again, in a slab with about 7 Å or more of each.", "tests": "On 15 ordered grain boundaries in 11 conductors, 25 Å of each crystal in the slab changed the resistance by at most 0.5%. Relaxing a region about 10 Å thicker around each of those boundaries changed its resistance by at most 2%. As a second code, SIESTA with TBtrans repeated 200 of our smaller ordered boundaries in PBEsol, on the same structures and by the same formula. Of those, 95 had a guest, and 183 were drawn at random. It gave no result on 2 more. Our DFT code's whole resistance differed from SIESTA's by a median 1.3%, and by at most 20%.", "lab_check": "This method missed its lab check. As a share of what measured polycrystals show for each boundary crossed, which is itself uncertain by up to twofold, the median resistance of clean coincidence boundaries was about 90% in Al, 20% in Cu and 20% in Ni. Against less certain measurements it was about 50% in Au and 80% in Mo. Aluminium's coherent twin resisted 9 times as much as in its one measurement, in each of two programs. Earlier studies by this method missed too, as real boundaries in bulk metals resisted more than the calculated ones.", "results": {"r²SCAN": {"specific_resistance_fOhm_m2": 0.783, "conductance_per_fOhm_m2": 0.7374, "perfect_crystal's_ballistic_conductance_per_fOhm_m2": {"lower grain": 1.72, "upper grain": 1.77}, "percent_of_channels_reflected": {"lower grain": 57.2, "upper grain": 58.3}, "percent_that_must_reflect_for_want_of_a_channel_at_the_same_wavevector_of_this_cell": {"lower grain": 4.0, "upper grain": 7.0}, "program's_estimate_of_the_k_sum's_error_in_the_conductance_percent": 0.7}, "PBEsol": {"specific_resistance_fOhm_m2": 0.722, "conductance_per_fOhm_m2": 0.781, "perfect_crystal's_ballistic_conductance_per_fOhm_m2": {"lower grain": 1.77, "upper grain": 1.81}, "percent_of_channels_reflected": {"lower grain": 55.8, "upper grain": 57.0}, "percent_that_must_reflect_for_want_of_a_channel_at_the_same_wavevector_of_this_cell": {"lower grain": 4.0, "upper grain": 6.0}, "program's_estimate_of_the_k_sum's_error_in_the_conductance_percent": 0.6}, "LAK": {"specific_resistance_fOhm_m2": 0.872, "conductance_per_fOhm_m2": 0.6782, "perfect_crystal's_ballistic_conductance_per_fOhm_m2": {"lower grain": 1.64, "upper grain": 1.68}, "percent_of_channels_reflected": {"lower grain": 58.6, "upper grain": 59.7}, "percent_that_must_reflect_for_want_of_a_channel_at_the_same_wavevector_of_this_cell": {"lower grain": 4.0, "upper grain": 7.0}, "program's_estimate_of_the_k_sum's_error_in_the_conductance_percent": 0.6}, "PBEsol+SOC": {"specific_resistance_fOhm_m2": 0.734, "conductance_per_fOhm_m2": 0.7719, "perfect_crystal's_ballistic_conductance_per_fOhm_m2": {"lower grain": 1.76, "upper grain": 1.81}, "percent_of_channels_reflected": {"lower grain": 56.1, "upper grain": 57.3}, "percent_that_must_reflect_for_want_of_a_channel_at_the_same_wavevector_of_this_cell": {"lower grain": 4.0, "upper grain": 7.0}, "program's_estimate_of_the_k_sum's_error_in_the_conductance_percent": 0.8}}, "range_across_methods_as_percent_of_their_mean": 19.4, "resistivity_that_one_such_boundary_across_a_line_every_10_nm_would_add_uOhm_cm": {"r²SCAN": 7.83, "PBEsol": 7.22, "LAK": 8.72, "PBEsol+SOC": 7.34}, "copper_calculated_likewise": {"boundary": "Σ5 (210)[001] symmetric tilt boundary", "specific_resistance_fOhm_m2": {"r²SCAN": 0.142, "PBEsol": 0.14, "LAK": 0.146}, "this_boundary's_over_that": {"r²SCAN": 5.5, "PBEsol": 5.2, "LAK": 6.0}}, "the_boundary": {"about": "In r²SCAN, for the clean boundary in the periodic bicrystal. A bond joins atoms within 3.99 Å. An atom is disturbed if its neighbours lie, as a root mean square, over a tenth of the shortest bond from their places in either grain.", "lattice_constants_A": [3.305, 3.305, 3.305], "energy_J_m2": 1.603, "excess_volume_A3_per_A2": 0.23, "repeat's_area_A2": 54.6, "the_boundary's_plane_is": "no mirror or glide plane", "disturbed_atoms_per_nm2": 29.3, "net_bonds_missing_per_nm2": 9.2, "shortest_distances_A": {"bicrystal": {"Ta–Ta": 2.64}, "bulk": {"Ta–Ta": 2.86}}}, "its_electrons": {"method": "r²SCAN", "percent_reflected_at_0.15_eV_below_the_Fermi_level_at_it_and_0.15_eV_above": [58, 58, 58], "least_and_most_Bader_charge_e": {"between_the_crystals": {"Ta": [-0.43, 0.22]}, "in_the_lower_crystal": {"Ta": 0.0}}}, "structure": {"repeat_in_the_plane_A": [[3.3048, 0.0, 0.0], [0.0, 16.5241, 0.0]], "lower_crystal": {"fills_the_heights_below_A": 4.144, "vectors_A": [[3.3048, 0.0, 0.0], [0.0, 16.5241, 0.0], [-1.6524, 2.3134, 0.3305]], "atoms_A": [["Ta", 0.826, 15.367, 6.953]]}, "atoms_between_A": [["Ta", 0.826, 13.394, 4.301], ["Ta", 2.479, 15.707, 4.63], ["Ta", 0.826, 1.49, 4.992], ["Ta", 2.479, 3.795, 5.321], ["Ta", 0.826, 6.105, 5.651], ["Ta", 2.479, 8.424, 5.96], ["Ta", 0.826, 10.734, 6.279], ["Ta", 2.479, 13.055, 6.602], ["Ta", 0.826, 15.382, 6.947], ["Ta", 2.479, 1.192, 7.31], ["Ta", 0.826, 3.466, 7.677], ["Ta", 2.479, 5.75, 7.963], ["Ta", 0.826, 8.07, 8.261], ["Ta", 2.479, 10.389, 8.578], ["Ta", 0.826, 12.748, 8.895], ["Ta", 2.479, 15.056, 9.254], ["Ta", 0.826, 0.853, 9.592], ["Ta", 2.479, 3.126, 10.107], ["Ta", 0.826, 5.442, 10.253], ["Ta", 2.479, 7.767, 10.605], ["Ta", 0.826, 10.075, 10.879], ["Ta", 2.479, 12.348, 11.164], ["Ta", 0.826, 14.629, 11.534], ["Ta", 2.479, 0.628, 11.819], ["Ta", 2.479, 5.118, 12.423], ["Ta", 0.826, 2.793, 12.843], ["Ta", 0.826, 7.397, 12.907], ["Ta", 2.479, 9.763, 13.119], ["Ta", 0.826, 12.435, 13.48], ["Ta", 0.826, 16.15, 13.754], ["Ta", 2.479, 1.429, 15.007], ["Ta", 2.479, 4.618, 15.015], ["Ta", 2.479, 14.377, 15.103], ["Ta", 2.479, 7.693, 15.162], ["Ta", 2.479, 11.227, 15.385], ["Ta", 0.826, 2.973, 16.656], ["Ta", 0.826, 16.173, 16.735], ["Ta", 0.826, 6.198, 16.801], ["Ta", 0.826, 9.468, 16.805], ["Ta", 0.826, 12.891, 16.848], ["Ta", 2.479, 1.309, 18.332], ["Ta", 2.479, 4.556, 18.368], ["Ta", 2.479, 14.53, 18.435], ["Ta", 2.479, 7.867, 18.429], ["Ta", 2.479, 11.161, 18.468], ["Ta", 0.826, 16.173, 20.034], ["Ta", 0.826, 2.924, 20.036], ["Ta", 0.826, 12.848, 20.096], ["Ta", 0.826, 6.195, 20.075], ["Ta", 0.826, 9.507, 20.107], ["Ta", 2.479, 11.179, 21.733], ["Ta", 2.479, 7.859, 21.741], ["Ta", 2.479, 4.553, 21.725], ["Ta", 2.479, 1.273, 21.709], ["Ta", 2.479, 14.506, 21.726], ["Ta", 0.826, 12.836, 23.377], ["Ta", 0.826, 9.525, 23.38], ["Ta", 0.826, 6.217, 23.374], ["Ta", 0.826, 2.915, 23.37], ["Ta", 0.826, 16.143, 23.374]], "upper_crystal": {"fills_the_heights_above_A": 24.199, "vectors_A": [[-3.3048, 0.0, 0.0], [0.0, -3.3048, 0.0], [1.6524, 1.6524, 1.6524]], "atoms_A": [["Ta", 0.826, 9.529, 20.068]]}}, "run_times": ["r²SCAN relaxation between two leads, in our DFT code (101 atoms): 342 s on 32 vCPUs (AMD EPYC 9755).", "r²SCAN transmission in our DFT code (150 atoms): 113 s on one H100.", "PBEsol transmission in our DFT code (150 atoms): 142 s on one H100.", "LAK transmission in our DFT code (150 atoms): 152 s on one H100.", "PBEsol+SOC transmission in our DFT code (150 atoms): 742 s on one H100."]}